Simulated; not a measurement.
{"formula": "SrCN2", "space_group": "R-3m", "property": "Seebeck coefficient against doping and temperature", "of": {"carriers": "electrons"}, "method": {"name": "Boltzmann equation at a constant relaxation time, on r²SCAN's bands with spin–orbit coupling", "program": "The DFT code and BoltzTraP2 26.3.1"}, "notes": ["BoltzTraP2 interpolated the bands from 184 k-points that symmetry leaves distinct, and misses further points near the edges by about 1 meV.", "Each mass is that of one parabolic band with as many electrons and the same conductivity or Seebeck coefficient.", "The values without an axis are for grains of all orientations side by side.", "While one sign of carrier conducts, the coefficient depends on how the relaxation time changes with energy, and not on its length. The second set of values has scattering in proportion to the density of states, which in doped crystals missed measurements by more, nearly always falling short, and sometimes had the wrong sign.", "The highest power factor is sought among the dopings of 10¹⁷ to 10²¹ per cm³ that give the coefficient the carriers' own sign, and leave the Fermi level within 0.5 eV of the gap.", "Doping only moves the Fermi level in the static crystal's bands, which is crude at 10²¹ per cm³. Phonon drag and polarons are left out, and whether the crystal can be so doped or so heated isn't calculated.", "The remaining notes are on the crystal's structure and ground state.", "The gap in r²SCAN is typically 20 to 30% too narrow, by our tests."], "caution": "Some of these results are doubtful; see the notes after them.", "values": {"net_doping_per_cm3": [1e+18, 1e+19, 1e+20, 1e+21], "seebeck_coefficient_microvolt_per_K": {"300 K": [-425, -233, -79, null], "600 K": [-515, -319, -140, null], "900 K": [-568, -371, -184, null]}, "seebeck_coefficient_with_scattering_by_density_of_states_microvolt_per_K": {"300 K": [-376, -189, -54, null], "600 K": [-467, -272, -102, null], "900 K": [-519, -322, -140, null]}, "seebeck_coefficient_by_axis_microvolt_per_K": {"a": {"300 K": [-425, -233, -79, null], "600 K": [-515, -319, -140, null], "900 K": [-569, -371, -184, null]}, "c": {"300 K": [-425, -232, -79, null], "600 K": [-514, -318, -139, null], "900 K": [-566, -369, -182, null]}}, "conductivity_over_relaxation_time_1e18_per_ohm_m_s": {"300 K": [0.048, 0.48, 4.7, null], "600 K": [0.047, 0.47, 4.6, null], "900 K": [0.046, 0.46, 4.5, null]}, "conductivity_over_relaxation_time_by_axis_1e18_per_ohm_m_s": {"a": {"300 K": [0.053, 0.53, 5.2, null], "600 K": [0.052, 0.52, 5.1, null], "900 K": [0.051, 0.51, 5.1, null]}, "c": {"300 K": [0.037, 0.37, 3.6, null], "600 K": [0.036, 0.36, 3.5, null], "900 K": [0.035, 0.35, 3.4, null]}}, "fermi_level_above_the_conduction_band_bottom_eV": {"300 K": [-0.06, 0.0, 0.13, null], "600 K": [-0.18, -0.06, 0.11, null], "900 K": [-0.32, -0.14, 0.08, null]}, "conductivity_mass_in_electron_masses": {"300 K": [0.59, 0.59, 0.6, null], "600 K": [0.6, 0.6, 0.61, null], "900 K": [0.61, 0.61, 0.62, null]}, "seebeck_mass_in_electron_masses": {"300 K": [0.59, 0.59, 0.59, null], "600 K": [0.59, 0.59, 0.59, null], "900 K": [0.59, 0.59, 0.6, null]}, "highest_power_factor_over_relaxation_time_1e10_W_per_m_K2_s": {"300 K": 3.3, "600 K": 9.0, "900 K": 16}, "doping_at_that_power_factor_per_cm3": {"300 K": 4e+19, "600 K": 1e+20, "900 K": 2e+20}, "seebeck_coefficient_at_that_power_factor_microvolt_per_K": {"300 K": -129, "600 K": -135, "900 K": -135}, "gap_of_these_bands_eV": 3.53}, "structure": {"cell": {"a": 3.973, "c": 15.095}, "sites": [["Sr", "3a", 0, 0, 0], ["C", "3b", 0, 0, 0.5], ["N", "6c", 0, 0, 0.4185]], "relaxed_in": "r²SCAN", "starting_structure": "a measured one from the Crystallography Open Database"}, "ground_state": {"method": "r²SCAN", "program": "dft", "energy_above_hull_meV_per_atom": 0, "magnetic_order": "none"}, "notes_on_the_results": {"notes": ["The bands have a gap of 3.53 eV, against a gap of 3.55 eV without spin–orbit coupling.", "Within 0.3 eV of their bottom, the conduction bands have minima at Γ (one valley).", "A null Seebeck coefficient at one doping is where the Fermi level would lie over 0.5 eV beyond the gap, which wasn't calculated."], "on_the_method": {"known_error": "In our only tests with gaps over 1 eV in r²SCAN, on three oxides and TiCoSb, whose gaps reach 2.2 eV, it fell short of all 14 measured coefficients, typically by a third."}}, "run_times": {"this_property": ["r²SCAN+SOC single point with band energies, 2 runs (4 atoms, 196 k-points): 6 s (bands at 12 k-points) and 13 s (bands at 72 k-points) on 4 vCPUs (AMD EPYC).", "r²SCAN+SOC single point with band energies (4 atoms, 196 k-points, bands at 140 k-points): 7 s on 16 vCPUs (AMD EPYC).", "BoltzTraP2, band interpolation and Boltzmann transport (4 atoms, 3 bands, 184 irreducible k-points): 6 s on 4 vCPUs (AMD EPYC).", "BoltzTraP2, band interpolation and search for valleys (4 atoms, 3 bands, 184 irreducible k-points): 4 s on 4 vCPUs (AMD EPYC).", "Together these used 3.8 vCPU-minutes."]}}